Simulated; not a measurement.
{"formula": "Al(OH)2Cl·2H2O", "space_group": "C2/c", "property": "orbital make-up of the electronic states", "method": {"name": "r²SCAN+rVV10, with Löwdin's projections of the states", "program": "our DFT code", "known_error": "In our tests on 61 crystals, our DFT code and VASP agreed within 0.05 eV on a centre and 1 point on a share nine times in ten, but another choice of orbitals often changes a share by 10 to 60% of itself, and typically moves a centre by 0.1 eV, or by 0.3 for an early metal's d and 0.7 for a metal's p."}, "notes": ["Our DFT code projects the states on free atoms' orbitals, made orthogonal by Löwdin's method, and our own script averages over energy, so counts and shares are approximate.", "A shell's centre is the mean energy of the middle 80% of its filled states, over all its element's atoms, and its marks are the means around their 10% and 90% points. Its count includes its share of the bonds, so a formally empty shell has one too.", "What a shell has below the lowest energy that is counted, as in the 2s bands of N, O and F, is left out, so its count can be short.", "Energies are from the valence-band top, and states are counted down to −12 eV. A shell may have gaps between its marks, so its centre is a mean and needn't be a level. Weight in a distant band can pull a mark far out, and the centre too.", "The shares of the highest filled and the lowest empty state are means over any states that are degenerate with them. Those within 0.3 eV can differ, since a flatter band nearby can outweigh that state.", "The remaining notes are on the crystal's structure and ground state.", "The gap in r²SCAN+rVV10 is typically 20 to 30% too narrow, by our tests."], "caution": "Some of these results are doubtful; see the notes after them.", "structure": {"cell": {"a": 8.731, "b": 13.146, "c": 5.123, "beta": 124.44}, "sites": [["Al", "4e", 0, 0.0506, 0.25], ["O", "8f", 0.1399, 0.0399, 0.6851], ["O", "8f", 0.1503, 0.1642, 0.2705], ["H", "8f", 0.0906, 0.2166, 0.1055], ["H", "8f", 0.2492, 0.0769, 0.8429], ["H", "8f", 0.268, 0.1502, 0.2961], ["Cl", "4e", 0, 0.6648, 0.25]], "relaxed_in": "r²SCAN+rVV10", "starting_structure": "a measured one from the Crystallography Open Database"}, "values": {"filled_shells": {"Al 3p": {"electrons_per_atom": 0.7, "centre_eV": -3.9, "lower_mark_eV": -6.9, "upper_mark_eV": -1.4}, "O 2p": {"electrons_per_atom": 5.1, "centre_eV": -3.28, "lower_mark_eV": -7.2, "upper_mark_eV": -0.3}, "H 1s": {"electrons_per_atom": 0.4, "centre_eV": -6.22, "lower_mark_eV": -7.5, "upper_mark_eV": -3.3}, "Cl 3p": {"electrons_per_atom": 5.6, "centre_eV": -0.54, "lower_mark_eV": -1.4, "upper_mark_eV": -0.4}}, "shares_within_0.3_eV_of_the_valence_band_top_percent": {"O 2p": 90, "Cl 3p": 8, "the rest": 1}, "shares_within_0.3_eV_of_the_conduction_band_bottom_percent": {"H 1s": 52, "O 2p": 3, "Al 3p": 2, "Cl 3p": 1, "the rest": 42}, "shares_of_the_highest_filled_state_percent": {"O 2p": 95, "Cl 3p": 4, "the rest": 1}, "shares_of_the_lowest_empty_state_percent": {"H 1s": 54, "O 2p": 2, "the rest": 43}}, "ground_state": {"method": "r²SCAN+rVV10", "program": "our DFT code", "energy_above_hull_meV_per_atom": 8, "magnetic_order": "none"}, "notes_on_the_results": {"notes": ["The rest of the states lies in shells that aren't named, such as most elements' outer s, or in no orbital, as between the atoms. At the conduction-band bottom it is so large that the named shells are a poor description."]}, "run_times": {"this_property": ["Our DFT code, r²SCAN+rVV10 single point with density of states (24 atoms, 6×6×6 k-mesh, 12×12×12 k-mesh for the density of states): 40 s on 16 vCPUs (AMD EPYC)."]}}